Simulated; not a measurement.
{"formula": "Y2NiZn2", "space_group": "C2/m", "property": "plasma frequency and Fermi velocity", "method": {"name": "r²SCAN", "program": "The DFT code and BoltzTraP2 26.3.1", "known_error": "In our tests on 28 metals, its plasma frequencies missed the measured ones by 13% in the median and were mostly too high, most of all in the magnets Fe and FeSn, at 1.7 and 2.6 times the measured."}, "notes": ["BoltzTraP2 interpolated the bands from 2088 irreducible k-points. The sums over the Fermi surface are at 300 K, without spin–orbit coupling. The plasma frequency is Drude's, unscreened. All electrons are taken to have one mean free path λ, which isn't calculated. Correlations that make electrons heavier are left out."], "structure": {"cell": {"a": 10.553, "b": 3.804, "c": 10.85, "beta": 112.07}, "sites": [["Y", "4i", 0.0011, 0, 0.3365], ["Y", "4i", 0.1926, 0, 0.1231], ["Ni", "4i", 0.3027, 0, 0.6819], ["Zn", "4i", 0.3211, 0, 0.4477], ["Zn", "4i", 0.4728, 0, 0.1092]], "relaxed_in": "r²SCAN", "starting_structure": "a calculated one from the Alexandria database"}, "values": {"plasma_frequency_eV": 3.43, "rms_fermi_velocity_1e5_m_per_s": 3.57, "resistivity_times_mean_free_path_1e-16_ohm_m2": 16.4, "lowest_plasma_frequency_eV": 2.56, "highest_plasma_frequency_eV": 4.4, "resistivity_times_mean_free_path_along_best_axis_1e-16_ohm_m2": 10.9, "resistivity_times_mean_free_path_along_worst_axis_1e-16_ohm_m2": 26.1}, "ground_state": {"method": "r²SCAN", "program": "dft", "energy_above_hull_meV_per_atom": 36, "magnetic_order": "none"}, "notes_on_the_results": {"notes": ["The plasma frequency is 4.40 eV along b, 3.06 at 11° from [10−1] and 2.56 at 10° from [101], with a root mean square of 3.43. On their own k-mesh, these sums have 0.71 states per eV and atom at the Fermi level.", "The resistivity times λ is 10.9 × 10⁻¹⁶ Ω m² along b, 18.9 at 9° from [10−1] and 26.1 at 7° from [101], with a harmonic mean of 16.4."]}, "run_times": {"this_property": ["r²SCAN single point with band energies, 8 runs (10 atoms, 240 k-points): from 13 s (bands at 112 k-points) to 32 s (bands at 1,044 k-points) on 16 vCPUs (AMD EPYC), summing to 2.8 min.", "BoltzTraP2, band interpolation and Boltzmann transport, 4 runs (10 atoms, 8 bands): from 3 s (290 irreducible k-points) to 20 s (2,088 irreducible k-points) on 4 vCPUs (AMD EPYC), summing to 33 s.", "Together these used 47 vCPU-minutes."]}}